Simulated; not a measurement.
{"material": "amorphous LaAlO₃", "defect": "Ti in place of Al", "method": "These results are calculated by density functional theory, in the hybrid HSE06 unless a key names another functional. The film is modelled by 6 periodic cells, with no surface, which were chosen from 8 for a low energy and a wide gap. First the learned potential PET-MAD-S 1.6 quenched them from the melt at about 60 K/ps, with springs to keep hot anions from pairing. r²SCAN then aged each by keeping whichever of over 100 local disturbances lowered it, and r²SCAN+rVV10 relaxed it to zero stress. Plain r²SCAN then relaxed its atoms once more. Each site is a random Al atom of a cell. The film only relaxes about the defect, and isn't melted or annealed with it, so an impurity that was there during growth may be bonded otherwise. Our plane-wave PAW DFT code relaxed each charge at fixed volume and spin, first in r²SCAN (500 eV) from distorted starts and from the neighbouring charges' structures, and then in HSE06 (450 eV) from the best of those, at the k-point (¼, ¼, ¼), with Γ too for the band edges. Spin–orbit coupling and zero-point motion are left out. Charged cells have Kumagai and Oba's correction, and vertical levels that of Gake et al., both in our own code, with the film's dielectric constants from perturbation theory in r²SCAN, at Γ in one to three of its cells.", "known_error": "In our tests, mostly on vacancies, H and main-group guests in oxides and nitrides, a site's thermodynamic level in HSE06 moved by 0.05 eV in VASP at the same structures (root mean square), by 0.2 in a cell four times as large, and by 0.2 with 60% more starts, which moved a mean of six sites by 0.1. Most hardly moved, and a few by 1 eV or more. Those starts moved HSE06's vertical levels by 0.4 eV, and formation energies in both HSE06 and r²SCAN by 0.2, apart from two sites in Si₃N₄. Where we compared them, HSE06's gaps of such cells lay from about 1.5 eV under measured ones (SiO₂ and AlN) to about 1 over (Nb₂O₅), so whether a level near an edge is in a real film's gap isn't settled.", "check_against_measurements": "In HSE06, eleven vertical levels in amorphous oxides were 0.9 eV from measured absorption, photoemission and detrapping energies (root mean square), which misses our bar of 0.6, though an absorption also has the attraction that these leave out. The error in a change was 1.2 eV, against 2.1 for predicting none. HSE06's thermodynamic levels in two silicate glasses failed against redox potentials in melts: under 80% of pairs were in order, and changes were worse than predicting none. A melt compensates each charge and these cells don't, and the errors follow the defect's charge, by about 1 eV for each unit.", "definitions": "A level is the Fermi level at which two relaxed charges are equal in energy, whatever barrier lies between them. A vertical level keeps the atoms of its first charge, and has no attraction between electron and hole. Each method's edges are its own highest filled and lowest empty levels of the same cell with nothing added. They can be tail states, and they and the film's own traps can lie on the miscoordinated atoms that a fast quench leaves. U is the level at which a charge gains an electron less that at which it loses one. It is given only at sites where every carrier is on or beside the defect, and the spin on the Ti changes in both steps with no bond between anions made or broken, so its mean needn't be the difference of the mean levels. A carrier counts as spread if under about half of it lies in a sphere of 15 atoms' volume. So small a cell can't hold a shallow, hydrogen-like state. A state with no unpaired electron is spin-restricted. Each method has its own state of each charge, which is the lowest that it found, except that one with a spread carrier has to be 0.7 eV lower to count, and one with a carrier trapped elsewhere 0.5 eV. Charges that weren't tried can be lower, as the film itself can trap further carriers. A bond is any contact within 0.45 Å of the covalent radii's sum that no third atom bridges at over 80°. Formation energies have the Fermi level at the method's own valence edge, and exchange atoms with ω-Ti and fcc Al. They leave out what the glass itself gained, where undoing the defect shows a gain. If the Ti held all the change, its formal valence would be the charge plus 3. An atom's spin or share is that in its Voronoi cell.", "charges_tried": ["+1", "0", "−1"], "site": "5 of 6", "place_angstrom": [1.93, 6.3, 7.54], "bonds_of_the_Al_that_was_there_in_r2scan": "O at 1.73, O at 1.75, O at 1.78, O at 1.80 Å", "the_host_cells_atoms_by_number_of_bonds_in_r2scan": {"Al": {"4": 17, "5": 4}, "La": {"5": 2, "6": 3, "7": 13, "8": 3}, "O": {"3": 23, "4": 38, "5": 2}}, "structure_before_relaxing_made_from_the_r2scan_host": {"lattice_angstrom": [[12.096, -0.073, 0.108], [-0.079, 11.02, -0.047], [0.104, -0.046, 11.244]], "positions_angstrom": {"Al1": [0.77, 8.32, 5.55], "Al2": [2.89, 8.77, 4.11], "Al3": [4.6, 5.72, 1.09], "Al4": [5.71, 1.34, 2.55], "Al5": [9.34, 0.6, 2.74], "Al6": [5.94, 9.63, 8.11], "Al7": [11.64, 0.06, 6.78], "Al8": [9.26, 5.46, 4.61], "Al9": [7.1, 4.08, 8.03], "Al10": [11.42, 5.72, 6.35], "Al11": [6.08, 7.78, 10.46], "Al12": [5.08, 6.49, 6.6], "Al13": [11.59, 6.5, 3.32], "Al14": [3.02, 8.82, 7.15], "Al15": [7.51, 5.33, 10.33], "Al16": [8.92, 10.6, 7.87], "Al17": [7.37, 9.77, 1.69], "Al18": [12.08, 1.27, 9.54], "Al19": [9.85, -0.16, 10.96], "Al20": [2.77, 9.16, 10.23], "La21": [2.31, 1.0, 4.18], "La22": [10.64, 4.57, 9.66], "La23": [2.7, 2.01, 0.45], "La24": [9.86, 9.1, 4.39], "La25": [9.48, 7.28, 0.85], "La26": [8.74, 2.22, 5.39], "La27": [1.43, 6.04, 11.43], "La28": [11.6, 3.18, 2.11], "La29": [7.63, 3.83, 2.19], "La30": [2.76, 5.39, 3.71], "La31": [8.23, 7.25, 7.61], "La32": [3.66, 0.78, 8.26], "La33": [4.22, 4.38, 9.4], "La34": [6.47, 6.92, 3.92], "La35": [6.75, 1.45, 10.27], "La36": [4.19, 9.48, 1.5], "La37": [0.3, 10.07, 1.31], "La38": [5.9, 10.49, 5.09], "La39": [1.32, 3.11, 7.17], "La40": [5.02, 3.24, 5.57], "La41": [11.62, 8.39, 9.1], "O42": [11.49, 2.68, 8.63], "O43": [7.3, 10.29, 7.16], "O44": [4.6, 9.65, 7.0], "O45": [2.32, 9.49, 5.63], "O46": [11.35, 8.01, 2.48], "O47": [9.45, 2.34, 2.91], "O48": [8.75, 7.04, 5.16], "O49": [3.62, 3.14, 7.52], "O50": [7.16, 2.69, 7.01], "O51": [4.24, 8.27, 10.6], "O52": [6.11, 10.66, 2.53], "O53": [11.71, 9.58, 5.78], "O54": [2.76, 3.28, 4.66], "O55": [4.47, 2.16, 10.04], "O56": [4.62, 8.75, 3.91], "O57": [11.27, 0.91, 11.1], "O58": [-0.23, -0.1, 8.42], "O59": [3.54, 6.91, 1.84], "O60": [8.41, 5.06, 8.61], "O61": [12.29, 3.92, 11.41], "O62": [4.32, 0.97, 5.65], "O63": [11.53, 6.98, 5.07], "O64": [2.51, 9.65, 8.6], "O65": [7.77, 4.57, 4.43], "O66": [1.98, 5.44, 9.04], "O67": [6.65, 3.78, 9.73], "O68": [1.1, 1.65, 2.17], "O69": [12.77, 1.2, 6.09], "O70": [11.29, 6.51, 10.73], "O71": [5.56, -0.17, 9.3], "O72": [1.31, 8.35, 10.8], "O73": [10.83, -0.25, 2.89], "O74": [5.66, 6.04, -0.34], "O75": [2.19, 9.79, 2.88], "O76": [5.73, 5.24, 2.34], "O77": [1.04, 5.3, 6.37], "O78": [2.63, 10.62, 0.06], "O79": [8.4, 11.07, 4.15], "O80": [8.85, 0.26, 9.56], "O81": [6.43, 9.0, 0.47], "O82": [10.46, 9.27, 11.1], "O83": [8.1, 8.48, 2.64], "O84": [10.34, 4.51, 5.63], "O85": [10.87, 6.28, 7.9], "O86": [10.03, 5.63, 3.01], "O87": [1.72, 1.71, 9.43], "O88": [9.61, 9.0, 7.96], "O89": [6.29, 7.61, 6.07], "O90": [1.84, 7.41, 4.37], "O91": [8.64, 4.79, 0.24], "O92": [3.54, 7.05, 7.26], "O93": [5.81, 5.16, 7.52], "O94": [4.0, 1.18, 2.36], "O95": [3.38, 4.54, 0.5], "O96": [6.25, 8.08, 8.74], "O97": [9.91, 0.51, 6.69], "O98": [7.94, 7.06, 10.34], "O99": [1.18, 7.84, 7.22], "O100": [4.66, 5.67, 5.09], "O101": [8.62, 0.02, 1.17], "O102": [6.44, 2.14, 1.2], "O103": [12.73, 5.33, 2.68], "O104": [6.43, 2.05, 4.0], "Ti105": [1.93, 6.3, 7.54]}}, "gap_in_hse06_ev": 5.19, "gap_in_r2scan_ev": 4.09, "levels": [{"charges": "+1/0", "above_valence_edge_in_hse06_ev": 3.15, "below_conduction_edge_in_hse06_ev": 2.05, "above_valence_edge_in_r2scan_ev": 2.58}, {"charges": "0/−1", "above_valence_edge_in_hse06_ev": 4.68, "below_conduction_edge_in_hse06_ev": 0.51, "above_valence_edge_in_r2scan_ev": 3.85}], "vertical_levels": [{"from_charge": "+1", "to_charge": "0", "above_valence_edge_in_hse06_ev": 4.47, "below_conduction_edge_in_hse06_ev": 0.73}, {"from_charge": "0", "to_charge": "+1", "above_valence_edge_in_hse06_ev": 1.84, "below_conduction_edge_in_hse06_ev": 3.36}, {"from_charge": "−1", "to_charge": "0", "above_valence_edge_in_hse06_ev": 3.33, "below_conduction_edge_in_hse06_ev": 1.86}], "u_by_charge_in_hse06_ev": {"0": 1.54}, "states_in_hse06": [{"charge": "+1", "unpaired_electrons": 0, "lowest_of_the_charges_tried_at_fermi_levels": "below 3.15 eV", "formation_energy_in_r2scan_ev": -1.65, "correction_included_in_hse06_ev": 0.2, "bonds_of_the_added_Ti": "O at 1.75, O at 1.85, O at 1.85, O at 1.98, O at 2.13 Å", "other_minima": [{"uncorrected_energy_over_this_in_hse06_ev": 0.09, "unpaired_electrons": 0}], "unpaired_electrons_tried_in_either_method": [0], "starts": {"HSE06": 2, "r²SCAN": 7}, "largest_force_ev_per_angstrom": 0.02, "relaxed_positions_of_atoms_that_moved_over_0.15_angstrom": {"Al10": [11.53, 5.59, 6.23], "La31": [8.06, 7.35, 7.6], "O54": [2.88, 3.24, 4.54], "O59": [3.4, 6.78, 1.81], "O77": [1.21, 5.18, 6.1], "O85": [11.66, 5.97, 7.93], "Ti105": [1.68, 6.24, 7.55]}}, {"charge": "0", "unpaired_electrons": 1, "carriers": "on or beside the defect", "lowest_of_the_charges_tried_at_fermi_levels": "above 3.15 eV and below 4.68 eV", "formation_energy_in_r2scan_ev": 0.93, "bonds_of_the_added_Ti": "O at 1.82, O at 1.92, O at 2.00, O at 2.06, O at 2.23 Å", "atoms_with_most_spin": [{"atom": "Ti105", "spin": 0.86}], "other_minima": [{"uncorrected_energy_over_this_in_hse06_ev": 0.1, "unpaired_electrons": 1}], "unpaired_electrons_tried_in_either_method": [1], "starts": {"HSE06": 2, "r²SCAN": 12}, "largest_force_ev_per_angstrom": 0.016, "relaxed_positions_of_atoms_that_moved_over_0.15_angstrom": {"Al10": [11.49, 5.61, 6.26], "La30": [2.65, 5.4, 3.88], "La31": [8.06, 7.35, 7.6], "O59": [3.38, 6.72, 1.86], "O66": [2.02, 5.27, 9.17], "O77": [1.1, 5.17, 6.1], "O85": [11.51, 6.01, 7.95], "O90": [1.72, 7.49, 4.3], "O99": [1.15, 8.04, 7.17], "Ti105": [1.64, 6.26, 7.69]}}, {"charge": "−1", "unpaired_electrons": 2, "carriers": "on or beside the defect", "lowest_of_the_charges_tried_at_fermi_levels": "above 4.68 eV", "formation_energy_in_r2scan_ev": 4.79, "correction_included_in_hse06_ev": 0.03, "bonds_of_the_added_Ti": "O at 1.86, O at 2.03, O at 2.11, O at 2.24, O at 2.24 Å", "atoms_with_most_spin": [{"atom": "Ti105", "spin": 1.49}, {"atom": "La39", "spin": 0.1, "from_the_added_atom_angstrom": 3.1, "bonds": "O at 2.29, O at 2.34, O at 2.36, O at 2.41, O at 2.84, O at 2.85 Å"}], "other_minima": [{"uncorrected_energy_over_this_in_hse06_ev": 0.07, "unpaired_electrons": 2}, {"uncorrected_energy_over_this_in_hse06_ev": 0.16, "unpaired_electrons": 0}], "unpaired_electrons_tried_in_either_method": [0, 2], "starts": {"HSE06": 3, "r²SCAN": 14}, "largest_force_ev_per_angstrom": 0.01, "relaxed_positions_of_atoms_that_moved_over_0.15_angstrom": {"Al10": [11.5, 5.62, 6.23], "La30": [2.62, 5.4, 3.95], "La31": [8.06, 7.35, 7.59], "La38": [5.81, 10.34, 5.12], "O43": [7.3, 10.14, 7.19], "O53": [11.67, 9.7, 5.62], "O59": [3.41, 6.75, 1.88], "O63": [11.39, 7.03, 5.12], "O66": [2.11, 5.28, 9.39], "O77": [1.06, 5.19, 5.9], "O85": [11.5, 5.94, 7.95], "O90": [1.58, 7.53, 4.17], "O99": [1.09, 7.98, 7.1], "Ti105": [1.64, 6.16, 7.83]}}]}